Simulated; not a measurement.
{"formula": "SrMg4In", "space_group": "Pmma", "property": "optical response and colour of a metal", "method": {"name": "r²SCAN", "program": "dft", "known_error": "In our tests on 21 metals, its reflectance near 633 nm missed the measured one by 4 percentage points in the median, but by 19 to 28 in copper, TiN and AuAl₂, and in an earlier test by 38 in VN."}, "notes": ["The spectrum is that of independent particles, without local fields or spin–orbit coupling. The free electrons' damping isn't calculated, but taken as 0.1 eV. The transitions between bands are smeared by 0.1 eV, and their lifetimes, which would smooth peaks and dips, are left out.", "A reflectance is a flat surface's at normal incidence, and the colour is that of its mirror reflection in daylight. They and ε are means over polarisations. The film is free-standing and has that mean ε, and the sunlight is AM1.5G. The sphere is far smaller than the wavelength, and a value for a range is a mean over photon energy.", "The lowest plasmon is taken as the first energy at which ε₁ rises through zero with an ε₂ under 2, or under 5 if that zero is sharp. The strongest peak of energy loss can lie far higher. Over 8 eV ε₁ often grazes zero, so the plasmon can be many eV wide, and another zero could have counted. Its energy hasn't been tested against measurement."], "structure": {"cell": {"a": 8.55, "b": 4.722, "c": 8.166}, "sites": [["Sr", "2e", 0.25, 0, 0.3747], ["Mg", "2a", 0, 0, 0], ["Mg", "2f", 0.25, 0.5, 0.0388], ["Mg", "4j", 0.0561, 0.5, 0.6958], ["In", "2e", 0.25, 0, 0.7765]], "relaxed_in": "r²SCAN", "starting_structure": "a calculated one from the Alexandria database"}, "values": {"unscreened_plasma_energy_of_free_electrons_eV": 3.57, "least_unscreened_plasma_energy_over_polarisations_eV": 2.81, "polarisation_of_plasmon_and_onset": "along a", "lowest_plasmon_eV": 10.2, "interband_onset_eV": null, "reflectance_percent": {"450 nm": 78, "550 nm": 74, "633 nm": 73, "650 nm": 72}, "permittivity_at_633_nm": {"ε1": -19, "ε2": 31}, "interband_ε2": {"0.5 eV": 25, "0.75 eV": 27, "1 eV": 38, "1.25 eV": 47, "1.5 eV": 49, "2 eV": 29, "3 eV": 6.5, "5 eV": 1.9}, "plasmonic_quality_−ε1/ε2_at_633_nm": 0.61, "colour_CIELAB": {"L*": 89, "a*": 0, "b*": -3, "C*": 3}, "sunlight_absorbed_by_an_opaque_piece_percent": 31, "daylight_through_a_10_nm_film_percent": 16, "width_of_hyperbolic_range_eV": 0.0, "absorption_of_a_small_sphere_in_water_um2_per_um3": {"400 to 700 nm": 11, "700 to 1350 nm": 2.9}, "mean_interband_ε2_from_800_to_2500_nm": 38}, "ground_state": {"method": "r²SCAN", "program": "dft", "energy_above_hull_meV_per_atom": 66, "magnetic_order": "none"}, "notes_on_the_results": {"notes": ["The free electrons' plasma energy is 3.57 eV (4.0 along a, 3.7 along b and 2.8 along c). The plasmon is given for light polarised along a, where the crystal conducts best. That polarisation's ε₁ first rises through zero at 0.76 eV, but with an ε₂ of 31 that is too damped to count as a plasmon. The lowest zero that is sharp, or has little loss, is the plasmon at 10.20 eV.", "Up to 8 eV, the mean ε₂ of the transitions between bands has a local peak of 50 at 1.4 eV. For light polarised along a, the ε₂ of the transitions between bands is already over 1 at 0.3 eV, the lowest energy that is looked at, so no onset is given. A clear window, in which it stays under 1 just above the plasmon, is looked for only where the plasmon lies under 5 eV.", "At 633 nm, depending on the polarisation, it reflects 73% along a, 74% along b and 71% along c, a contrast of 3 points.", "The absorption of a small sphere of it in water has no strong, clear peak between 0.5 and 5 eV, but rises to 293 μm² per μm³ by 5 eV. The sphere's plasmon needs ε₁ near −3.5 and a small ε₂.", "From 0.47 eV to 0.75 eV, ε₁ is negative for one polarisation and positive for another, and that is the widest of several such stretches. But to count as hyperbolic it has to be larger in size than ε₂ in both, and no such range is 0.05 eV wide. Within that stretch it comes nearest at 0.62 eV, where ε is −22 + 33i along a, −1.2 + 27i along b and 20 + 32i along c."]}, "run_times": {"this_property": ["r²SCAN single point with independent-particle optics (12 atoms, 192 k-points, 96-point k-mesh for the optics, 165 bands, k·p interpolation between the k-points): 2.8 min on 4 vCPUs (AMD EPYC)."]}}